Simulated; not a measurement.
{"fragment": "Ni(tmeda)(C2H5)Cl", "formula": "NiC8H21N2Cl", "abbreviations": {"tmeda": "tetramethylethylenediamine, C6H16N2"}, "face": "Ni(111)", "about": "Part of a network of reactions for the thermal atomic layer deposition of Ni on itself. The slab was cut from the crystal at rev-vdW-DF2's lattice (a = 3.497 Å), and is 6.1 Å thick, with its lowest 50% of atoms held. It's a magnet in rev-vdW-DF2, with up to 0.7 μB on an atom, and the learned potentials that proposed its structures take no spin. In rev-vdW-DF2's tests of this slab with Cl, CO and an adatom, a finer k-mesh than the energies' moved an energy of adsorption by up to 0.01 eV (0.8%), a wider cell (where the site was the same) by 0.007 eV (0.4%), and more held layers by 0.01 eV (0.6%), where the percentages are of those energies' mean size. r²SCAN+rVV10 makes the clean slab a stronger magnet than rev-vdW-DF2 does (0.81 μB an atom against 0.65), and can stand apart on it: counted from CH₄ and H₂, it puts a C atom 0.48 eV higher, against at most 0.13 on the pure metals without spin.", "method": "Plane-wave PAW DFT. rev-vdW-DF2 made the structures and vibrations, from starts that learned potentials proposed, and r²SCAN+rVV10, optB88-vdW and RPBE are single points on those structures. optB88-vdW is close kin to rev-vdW-DF2, so their agreement shows little, and RPBE has no dispersion, so it binds large fragments too weakly. A star marks what is adsorbed. Each fragment is alone in its cell on a clean face, where a film that grows is crowded and rough. Energies are electronic, with no zero-point energy unless they say so. The slab is Ni100, with its lowest 50 atoms held, in a cell of 1.32 nm² by 25 Å, with a dipole correction. Its k-mesh is 2×2 shifted for structures and 2×2 shifted for energies, which are extrapolated from a Gaussian smearing of 0.2 eV. Each energy had a search for lower electronic states. rev-vdW-DF2's also tested for a magnet, and the other methods have spin only where it found one. Free molecules and solids were relaxed in rev-vdW-DF2 too, in cells and meshes of their own, and each method has one cutoff for them and the slab. Atoms count as bonded within 1.22 times the sum of their covalent radii plus 0.1 Å, and hollows of different stacking aren't told apart. Wavenumbers are with the slab held still, so by the reduced mass the stretch of a bond to one of its atoms is too low, by up to about half where that atom is much the lighter.", "search": "The learned potential PET-MAD relaxed 112 starts, which were made by docking it at random sites. It then tried 96 changes to the lowest. Another learned potential relaxed 144 more starts. DFT relaxed 5 of the proposed structures. Its state came from none of those searches' starts, but from a second search or a saddle's descent.", "known_errors": ["Against 9 binding energies of H, O and small molecules on Ru, Rh and Ir, derived from measurements, the mean absolute error was 0.33 eV (29% of the mean size) in rev-vdW-DF2, 0.49 (43%) in r²SCAN+rVV10, 0.33 (29%) in optB88-vdW and 0.29 (25%) in RPBE. In rev-vdW-DF2, all of them were too strong. RPBE's error is mostly that of NH₃ and two alkanes, which it binds too weakly or not at all. In rev-vdW-DF2, 7 differences between them of over 0.2 eV (0.61 on average) were 25% off, and 100% had the right sign. So rev-vdW-DF2 missed our pass mark (0.2 eV and 25%, with differences under 50% off and 85% right in sign). Trends between faces are barely tested. No measured case had a halogen, a precursor or a large ligand, or was on Mo or a compound.", "In all 26 whole reactions that were checked against tabulated enthalpies (of metal halides, carbonyls and RuO₄), all four methods put the way from the gaseous precursor to the film too far uphill, by a mean 1.6 to 1.9 eV a molecule (47% to 57% of the mean size). Their spread doesn't show this error, and how it's shared among the steps is unknown.", "A random 75 early fragments were searched again, about three times as hard and from another seed. In rev-vdW-DF2 that found a state over 0.1 eV lower (3% of a mean formation energy) in 6 of them, by at most 0.8 eV. The larger ones among them had had about 50 to 65 starts on PET-MAD, where later ones have 112."], "first_starts_that_became_something_else_on_PET-MAD": {"Ni(CH3CH)(tmeda)* + Cl* + H*": 34, "Ni(tmeda)(C2H5)* + Cl*": 22, "Ni(tmeda)* + C2H5* + Cl*": 7, "Ni(CH2CH)(tmeda)* + Cl* + 2 H*": 1}, "formation_energy_eV": {"reaction": "Ni(solid) + 8 CH4(g) + 2 NH3(g) + HCl(g) → Ni(tmeda)(C2H5)Cl* + 9 H2(g)", "rev-vdW-DF2": 4.97, "r²SCAN+rVV10": 5.21, "optB88-vdW": 4.65, "RPBE": 9.55, "range": "4.90 eV, 80% of their mean size (0.56 eV without RPBE)", "signs": "agree"}, "in_rev-vdW-DF2": {"bonded": "Ni to 3 Ni; C to 1 Ni; N to 1 Ni; Cl to 1 Ni", "bonds_to_the_slab_Å": {"Ni1–Ni(s)": [2.35, 2.41, 2.53], "C2–Ni(s)": [2.16], "N13–Ni(s)": [2.22], "Cl33–Ni(s)": [2.28]}, "own_bonds_Å": {"Ni1–C2": 1.97, "C2–H3": 1.15, "C2–C5": 1.53, "C9–N13": 1.48, "N13–C14": 1.48, "N13–C18": 1.49, "C18–C21": 1.52, "Ni1–N24": 2.26, "C21–N24": 1.49, "N24–C25": 1.48, "N24–C29": 1.48, "Ni1–Cl33": 2.27}, "bader_charge_e": -0.22, "bader_charges_e": {"Ni1": 0.45, "C2": -0.26, "C5": 0.01, "C9": 0.28, "N13": -0.91, "C14": 0.28, "C18": 0.29, "C21": 0.29, "N24": -0.93, "C25": 0.31, "C29": 0.28, "Cl33": -0.53}, "work_function_eV": {"clean": 5.34, "with_it": 3.72}, "d_band_centre_of_the_bonded_atoms_when_clean_eV": -1.46, "moment_of_the_cell_μB": {"clean": 64.57, "with_it": 64.43}, "largest_move_of_a_slab_atom_Å": 0.29, "wavenumbers_cm-1": "51 58 72 79 95 103 108 119 123 131 140 142 169 175 180 190 208 217 231 245 271 282 293 308 329 342 379 407 428 441 453 484 525 586 752 800 834 872 922 954 960 982 998 1009 1030 1050 1076 1077 1112 1140 1150 1155 1171 1185 1211 1222 1252 1287 1313 1319 1342 1367 1376 1380 1384 1404 1408 1411 1413 1421 1421 1426 1427 1435 1443 1445 1448 1456 2311 2713 2855 2866 2872 2879 2885 2890 2939 2940 2951 2954 2970 2976 2979 2989 2999 3004 3014 3032 3039", "poses_and_their_eV_above_it_on_the_structures_mesh": [["Ni to 3 Ni; C to 1 Ni; N to 1 Ni; Cl to 1 Ni", 0.0], ["Ni to 3 Ni; C to 1 Ni; H to 1 Ni; Cl to 3 Ni", 0.28], ["Ni to 3 Ni; C to 1 Ni; H to 1 Ni; Cl to 2 Ni", 0.41]], "structure_Å": "Ni1 0.00 0.00 1.96; C2 -0.43 -1.88 2.35; H3 -0.64 -2.79 1.69; H4 0.41 -2.23 2.97; C5 -1.70 -1.66 3.18; H6 -1.88 -2.52 3.85; H7 -1.65 -0.76 3.81; H8 -2.58 -1.55 2.53; C9 4.59 -3.21 3.01; H10 3.60 -3.50 2.64; H11 5.32 -3.94 2.63; H12 4.61 -3.22 4.12; N13 4.96 -1.86 2.51; C14 6.37 -1.61 2.89; H15 6.67 -0.60 2.57; H16 7.03 -2.35 2.40; H17 6.49 -1.70 3.99; C18 4.15 -0.81 3.17; H19 4.46 0.15 2.72; H20 4.42 -0.78 4.25; C21 2.65 -1.03 2.99; H22 2.49 -1.20 1.90; H23 2.33 -1.94 3.51; N24 1.73 0.07 3.40; C25 1.25 -0.13 4.78; H26 2.07 -0.10 5.51; H27 0.53 0.66 5.02; H28 0.74 -1.10 4.86; C29 2.35 1.41 3.32; H30 1.59 2.17 3.52; H31 2.75 1.58 2.30; H32 3.18 1.52 4.05; Cl33 -0.72 2.13 2.29; Ni(s) -0.12 -1.83 0.21; Ni(s) -1.38 0.27 0.00; Ni(s) 1.17 0.29 -0.06; Ni(s) 4.84 -1.85 0.29; Ni(s) -0.11 2.43 0.12"}, "doubts": ["Some of these results are doubtful; see the notes after them."], "notes_on_the_results": {"doubts": ["In DFT 2 of its 5 starts didn't stay whole, and the lowest of those became Ni(tmeda)* + C2H5* + Cl*, so this minimum may be a high and short-lived one, whose energy is no guide to how strongly the face binds it."]}, "run_times": ["a search for a fragment's poses with the learned potential PET-MAD (133 atoms): 1,905 s on 16 vCPUs (AMD EPYC).", "relaxations with a learned potential, and not DFT (133 atoms): 44 s on one shared H100.", "rev-vdW-DF2 relaxation of a slab, 6 runs (100 to 133 atoms): 535 to 2,303 s each on 16 vCPUs (AMD EPYC, Intel Xeon).", "rev-vdW-DF2 single point on a slab, with a search for lower electronic states, 3 runs (100 to 133 atoms): 339 to 577 s each on 16 vCPUs (AMD EPYC, Intel Xeon).", "r²SCAN+rVV10 single point on a slab, with a search for lower electronic states, 2 runs (100 to 133 atoms): 732 to 927 s each on 16 vCPUs (Intel Xeon).", "optB88-vdW single point on a slab, with a search for lower electronic states, 2 runs (100 to 133 atoms): 329 to 526 s each on 16 vCPUs (AMD EPYC, Intel Xeon).", "RPBE single point on a slab, with a search for lower electronic states, 2 runs (100 to 133 atoms): 299 to 389 s each on 16 vCPUs (AMD EPYC, Intel Xeon).", "rev-vdW-DF2 force constants of an adsorbate by finite differences in the DFT code, 6 runs (133 atoms): 1,431 to 2,613 s each on 16 vCPUs (AMD EPYC, Intel Xeon)."]}